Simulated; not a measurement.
{"formula": "V3Ni12Zn", "space_group": "P4/mmm", "property": "altermagnetism and spin splitting", "method": {"name": "r²SCAN", "program": "dft", "known_error": "Its classing of a given order agreed with a second analysis for all 137 antiferromagnets in our tests, so it is as sure as the calculated order and structure."}, "notes": ["The remaining notes are on the crystal's structure and ground state.", "r²SCAN can give a metal moments that are too large, or that the real one lacks, and can choose the wrong order."], "structure": {"cell": {"a": 3.522, "c": 14.071}, "sites": [["V", "1a", 0, 0, 0], ["V", "2g", 0, 0, 0.255], ["Ni", "1c", 0.5, 0.5, 0], ["Ni", "1d", 0.5, 0.5, 0.5], ["Ni", "2h", 0.5, 0.5, 0.2481], ["Ni", "4i", 0, 0.5, 0.1256], ["Ni", "4i", 0, 0.5, 0.3714], ["Zn", "1b", 0, 0, 0.5]], "relaxed_in": "r²SCAN", "starting_structure": "a calculated one from the Alexandria database"}, "values": {"is_altermagnet": false, "largest_spin_moment_within_a_sphere_μB": 0.96}, "ground_state": {"method": "r²SCAN", "program": "dft", "energy_above_hull_meV_per_atom": 24, "magnetic_order": "antiferromagnetic"}, "notes_on_the_results": {"notes": ["In the calculated order, spins are opposed in all of the V1–V1 pairs at 3.52 Å and in none at 4.98 Å. An element's sites are numbered as they come in the structure. The real crystal's pattern can be another.", "It isn't an altermagnet, since a translation takes one spin's atoms to the other's, which makes the two spins' bands the same at every k-point. None of the orders that were searched is one."]}}